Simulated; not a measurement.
{"formula": "ScZr4Te8", "space_group": "R-3m", "property": "relaxed structure and formation energy", "method": {"name": "r²SCAN+rVV10", "program": "dft", "known_error": "On compounds with a large volume per atom in our tests, it missed measured formation enthalpies by 0.06 eV per atom and volumes by 1.7% on average. Its competing phases and elements may have used any of our builds. Put on one zero, their energies agreed within 0.13 meV per atom in nine of ten, but about one magnetic run in fifty ended in another state."}, "notes": ["A learned potential took the relaxation's first steps, and DFT finished it. No distortion of lower symmetry was looked for, except any that an order of spins or orbitals brings, so the crystal may be unstable against one.", "The values with spin–orbit coupling rest on a further run, with no atom moved. All the others leave it out.", "The hull is built from a list of measured and predicted phases of these elements, in the same method. Most of those were relaxed by a learned potential and then loosely by DFT, which in a few left the potential's cell as it was.", "In our tests the cohesive energies of 22 transition metals missed by 0.4 eV per atom on average, and a compound carries its elements' errors in proportion.", "The states at the Fermi level are averaged over about 0.1 eV.", "A label such as Zr1 counts that element's sites, in the structure's order.", "The formation energy is relative to hcp Sc (ferromagnetic in r²SCAN+rVV10, unlike the real metal; the moments lower that metal by about 40 meV per Sc atom), ω-Zr (lower in r²SCAN+rVV10 than its usual form) and trigonal Te.", "Our list of phases has no other structure of this formula, so none was compared."], "structure": {"cell": {"a": 7.981, "c": 20.669}, "sites": [["Sc", "3a", 0, 0, 0], ["Zr", "3b", 0, 0, 0.5], ["Zr", "9d", 0.5, 0, 0.5], ["Te", "6c", 0, 0, 0.2518], ["Te", "18h", 0.1631, 0.8369, 0.587]], "relaxed_in": "r²SCAN+rVV10", "before_relaxation": {"source": "a calculated one from the Alexandria database", "space_group": "R-3m", "cell": {"a": 7.991, "c": 20.965}, "sites": [["Sc", "3a", 0, 0, 0], ["Zr", "3b", 0, 0, 0.5], ["Zr", "9d", 0.5, 0, 0.5], ["Te", "6c", 0, 0, 0.2515], ["Te", "18h", 0.163, 0.837, 0.587]]}}, "values": {"formation_energy_eV_per_atom": -1.125, "energy_above_hull_meV_per_atom": 23, "cohesive_energy_eV_per_atom": 4.83, "band_gap_eV": 0.0, "states_at_fermi_level_per_eV_per_atom": 0.47, "unenhanced_sommerfeld_coefficient_mJ_per_K2_per_mol_of_atoms": 1.1, "density_g_per_cm3": 6.25, "volume_Å3_per_atom": 29.24, "magnetic_order": "none", "formation_energy_with_spin_orbit_eV_per_atom": -1.117, "band_gap_with_spin_orbit_eV": 0.0, "states_at_fermi_level_with_spin_orbit_per_eV_per_atom": 0.47, "dimensions_of_bonding": 3, "is_polar": false, "nearest_neighbours_Å": {"Sc–Te": 2.87, "Zr–Te": 2.88}, "neighbours": {"Sc": "6 Te at 2.87 Å [ScTe₆ octahedron]", "Zr1": "6 Te at 2.88 Å [ZrTe₆ octahedron, angles 85 to 95°]", "Zr2": "6 Te (2 at 2.90 and 4 at 2.94 Å) [ZrTe₆ octahedron, angles 86 to 94°]", "Te1": "3 Zr at 2.90 Å", "Te2": "1 Sc at 2.87 Å and 3 Zr (1 at 2.88 and 2 at 2.94 Å)"}, "shortest_distances_of_other_pairs_Å": {"Zr–Zr": 3.99}, "lowest_mixture_of_other_formulas": [{"formula": "Zr5Te8", "space_group": "C2/m", "share_of_atoms": 0.75, "formation_energy_eV_per_atom": -1.08, "structure_is_by_analogy": true}, {"formula": "Sc2Te3", "space_group": "Fddd", "share_of_atoms": 0.192, "formation_energy_eV_per_atom": -1.442, "structure_is_from": "the Materials Project"}, {"formula": "ZrTe2", "space_group": "P-3m1", "share_of_atoms": 0.058, "formation_energy_eV_per_atom": -1.057, "structure_is_from": "the Materials Project"}], "energy_above_that_mixture_meV_per_atom": 23}, "notes_on_the_results": {"notes": ["Through its 6 Te, Sc shares edges with 6 Zr, and corners with 6 Zr. Through its 6 Te, Zr1 shares edges with 6 Zr, and corners with 6 Sc. Through its 6 Te, Zr2 shares edges with 2 Sc and 6 Zr.", "The relaxed crystal is itself among the listed phases, one from Alexandria.", "No lower state came from starting with parallel or opposed spins."]}, "run_times": {"relaxation_and_ground_state": ["The learned potential PET-MAD, first guess at the structure, which DFT may not use (13 atoms): 11 s on 4 vCPUs (Intel Xeon).", "r²SCAN+rVV10 single point, 5 runs: from 8 s (13 atoms, 98 k-points, light settings) to 47 s (26 atoms, 49 k-points, spin-polarised, light settings) on 4 vCPUs, summing to 1.8 min.", "r²SCAN+rVV10 single point, 7 runs: from 7 s to 17 s (both of those: 13 atoms, 108 k-points, spin-polarised, light settings) on 16 vCPUs, summing to 80 s.", "r²SCAN+rVV10 relaxation (13 atoms, 100 k-points, 5 steps): 10 s on 16 vCPUs (AMD EPYC).", "r²SCAN+rVV10 single point with band energies (13 atoms, 5×5×5 k-mesh, bands at 90 k-points): 34 s on 4 vCPUs (Intel Xeon 6975P-C).", "r²SCAN+rVV10 single point with density of states (13 atoms, 4×4×4 k-mesh, 8×8×8 k-mesh for the density of states): 10 s on 16 vCPUs (AMD EPYC).", "r²SCAN+rVV10+SOC single point with density of states (13 atoms, 4×4×4 k-mesh, 8×8×8 k-mesh for the density of states): 31 s on 16 vCPUs (AMD EPYC).", "Together these used 45 vCPU-minutes."]}}